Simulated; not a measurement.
{"formula": "Pt12Si5", "space_group": "P4/n", "property": "orbital make-up of the electronic states", "method": {"name": "r²SCAN, with Löwdin's projections of the states", "program": "our DFT code", "known_error": "In our tests on 61 crystals, our DFT code and VASP agreed within 0.05 eV on a centre and 1 point on a share nine times in ten, but another choice of orbitals often changes a share by 10 to 60% of itself, and typically moves a centre by 0.1 eV, or by 0.3 for an early metal's d and 0.7 for a metal's p."}, "notes": ["Our DFT code projects the states on free atoms' orbitals, made orthogonal by Löwdin's method, and our own script averages over energy, so counts and shares are approximate.", "A shell's centre is the mean energy of the middle 80% of its filled states, over all its element's atoms, and its marks are the means around their 10% and 90% points. Its count includes its share of the bonds, so a formally empty shell has one too.", "Energies are from the Fermi level, and states are counted down to −12 eV, or −17 for Si 3p. A shell may have gaps between its marks, so its centre is a mean and needn't be a level. Weight in a distant band can pull a mark far out, and the centre too.", "Densities of states are of both spins, and are converged to about 5%, except beside narrow peaks and in dips. Those at the Fermi level are averaged over about 0.1 eV, so beside a steep edge they take in its tail.", "The rest of the states lies in shells that aren't named, such as most elements' outer s, or in no orbital, as between the atoms. Most metals' empty p shells aren't projected on, so their neighbours' counts and shares take in part of that weight.", "These states are calculated without spin–orbit coupling, which would split Pt 5d."], "values": {"filled_shells": {"Pt 5d": {"electrons_per_atom": 9.0, "centre_eV": -3.89, "lower_mark_eV": -6.6, "upper_mark_eV": -1.4}, "Si 3p": {"electrons_per_atom": 2.8, "centre_eV": -5.49, "lower_mark_eV": -7.9, "upper_mark_eV": -1.5}}, "states_at_the_fermi_level_per_eV_per_atom": 0.31, "mean_states_per_eV_per_atom_in_ranges_from_the_fermi_level": {"−1.5 to 0 eV": 0.55, "−0.3 to 0 eV": 0.31, "0 to 0.3 eV": 0.28, "0 to 1.5 eV": 0.3}, "shares_at_the_fermi_level_percent": {"Pt 5d": 63, "Si 3p": 20, "the rest": 17}, "states_at_the_fermi_level_per_eV_per_atom_of_its_element": {"Pt 5d": 0.28, "Si 3p": 0.21}}, "structure": {"origin_choice": 2, "cell": {"a": 13.461, "c": 5.561}, "sites": [["Pt", "8g", 0.0366, 0.5964, 0.0387], ["Pt", "8g", 0.0442, 0.0815, 0.3974], ["Pt", "8g", 0.0939, 0.7872, 0.2544], ["Pt", "8g", 0.1036, 0.268, 0.1912], ["Pt", "8g", 0.1028, 0.2852, 0.6914], ["Pt", "8g", 0.1034, 0.7693, 0.7542], ["Si", "2a", 0.25, 0.75, 0], ["Si", "2c", 0.25, 0.25, 0.4441], ["Si", "8g", 0.0581, 0.1367, 0.9339], ["Si", "8g", 0.067, 0.6335, 0.483]], "relaxed_in": "r²SCAN", "starting_structure": "a calculated one from the Materials Project"}, "ground_state": {"method": "r²SCAN", "program": "our DFT code", "energy_above_hull_meV_per_atom": 92, "magnetic_order": "none"}, "notes_on_the_results": {"notes": ["Within 1.5 eV of the Fermi level the density of states, per eV and atom and averaged over about 0.1 eV, is highest (0.82) at −1.30 eV. Within 1.5 eV of the Fermi level it is lowest (0.21) at +0.45 eV."]}, "run_times": {"this_property": ["Our DFT code, r²SCAN single point with density of states (68 atoms, 63 k-points, 300-point k-mesh for the density of states): 9.4 min on 16 vCPUs (AMD EPYC)."]}}